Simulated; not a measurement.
{"material": "CaHfO₃/BaGeO₃ on GdScO₃(001)", "family": "junctions of perovskite oxides", "design": {"substrate": "GdScO3", "face": "001", "first": "CaHfO3", "second": "BaGeO3"}, "method": "PAW at 520 eV. Each layer is relaxed in r²SCAN as a strained bulk crystal. Its band edges are those of a dielectric-dependent hybrid, which is PBE0 with its share of exact exchange set once to the inverse of the layer's electronic permittivity in r²SCAN. r²SCAN adds the shifts from a finer k-mesh and from spin–orbit coupling. The potentials at the atoms of an r²SCAN superlattice line up the two layers, whose middles are held while the interfaces relax, and the barriers are the mean of its two interfaces'.", "check_against_measurements": {"summary": "The barrier for holes was compared with five measured junctions (Schafranek et al., 2011; Treske et al., 2015; Baniecki et al., 2017; Kim et al., 2019; Hoffmann et al., 2026), which are too few for a verdict. Two of the five are photoemission values that their authors think 0.3 and 0.4 eV too small, and two more junctions were left out since laboratories disagree. Its mean error was 0.58 eV in a value, more than the measured values' mean size of 0.34 eV, and 0.43 eV in a change between two junctions, which beats predicting no change (0.73 eV) only through one of the five. Two barriers calculated as 1.1 eV were measured as 0.16 and 0.30 eV, and one calculated as −0.54 eV as 0.15 eV. HSE06, which hadn't been chosen beforehand, did better on the same five, with 0.37 eV in a value and 0.16 eV in a change. The barrier for electrons did worse than predicting no change, with a mean error of 1.2 eV on six junctions, whose values were derived from valence offsets and gaps, or from tunnelling fits that their authors call underestimates (Kim et al., 2017 and 2019; Cho et al., 2021). Alloys and the gaps are unchecked.", "properties": {"barrier for holes": {"bar": "missed, with too few cases, an error in a change of 0.43 eV, against a bar of 0.35 and 0.73 for predicting no change, and an error in a value of 0.58 eV, against a bar of 0.17", "least_change_taken_as_resolved": "0.75 eV"}}, "failed": {"barrier for electrons": "an error in a change of 0.83 eV, against a bar of 0.13 and 0.27 for predicting no change"}}, "no_result": "A layer has next to no gap in r²SCAN, so it has no permittivity to set the hybrid by.", "run_times": ["r²SCAN relaxation of a strained layer in the DFT code, 4 runs (20 atoms): 33 to 118 s each on 16 vCPUs (AMD EPYC, Intel Xeon).", "r²SCAN bands and permittivity of a strained layer in the DFT code (20 atoms): 198 s on 16 vCPUs (AMD EPYC).", "r²SCAN bands and permittivity of a strained layer in the DFT code, with no result: 8 s on 16 vCPUs (AMD EPYC).", "r²SCAN relaxation of the superlattice (120 atoms): 250 s on 16 vCPUs (AMD EPYC)."]}